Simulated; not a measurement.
{"formula": "AgTe", "space_group": "Pnma", "property": "relaxed structure and ground state", "method": {"name": "r²SCAN", "program": "VASP 6.6.1", "in_general": "The crystal is relaxed with density functional theory in VASP, a plane-wave PAW code, using r²SCAN, a meta-GGA functional, with spin. DFT starts from a learned potential's guess (PET-MAD or PET-OMat) where that lies near the starting structure, and from the starting structure too where the guess goes far. A few collinear magnetic orders are tried wherever a moment survives, and the relaxation keeps the starting symmetry unless such an order lowers it. All this is at 0 K, for perfectly ordered crystals, without zero-point energy, spin–orbit coupling, a Hubbard U or long-range dispersion forces. VASP gives the energies, forces and stresses, and our own optimiser moves the atoms and the cell, with the stress corrected for the finite cutoff.", "caveats": ["Spin–orbit coupling, which is left out, may narrow or close this gap. In our tests on 257 tellurides, pooled over methods from PBE and r²SCAN to hybrids and G₀W₀, it took 0.2 eV off the gap in the median, and up to 0.6."]}, "structure": {"cell": {"a": 20.074, "b": 8.988, "c": 4.759}, "sites": [["Ag", "4c", 0.0582, 0.25, 0.2089], ["Ag", "4c", 0.3432, 0.25, 0.2036], ["Ag", "8d", 0.0708, 0.0002, 0.5917], ["Te", "4c", 0.2387, 0.25, 0.81], ["Te", "4c", 0.4783, 0.25, 0.8044], ["Te", "8d", 0.1573, 0.0215, 0.0523]], "relaxed_in": "r²SCAN", "starting_structure": "a measured one from the Crystallography Open Database", "before_relaxation": {"space_group": "Pnma", "cell": {"a": 20.1, "b": 8.882, "c": 4.614}, "sites": [["Ag", "4c", 0.0513, 0.25, 0.1669], ["Ag", "4c", 0.3442, 0.25, 0.2433], ["Ag", "8d", 0.0656, 0.0201, 0.6499], ["Te", "4c", 0.2368, 0.25, 0.851], ["Te", "4c", 0.4664, 0.25, 0.8417], ["Te", "8d", 0.1578, 0.0228, 0.0999]]}}, "values": {"volume_Å3_per_atom": 26.83, "density_g_per_cm3": 7.29, "formation_energy_eV_per_atom": -0.07, "cohesive_energy_eV_per_atom": 2.64, "band_gap_eV": 0.55, "least_direct_gap_eV": 0.55, "magnetic_order": "none"}, "measured": ["Measured at an unlisted temperature: a = 20.100 Å, b = 8.882 Å and c = 4.614 Å (Bindi et al., American Mineralogist 89, 1043, 2004; COD 9003495). The relaxed volume is 4.2% larger. In the measured cell, the relaxed fractional coordinates put the farthest atom 0.34 Å from its measured place. One Ag atom's 6 nearest Ag in the measured crystal lie at a mean of 3.22 Å, and in the relaxed one the same atoms lie at a mean of 3.39 Å. Either the calculation or the measurement may be at fault, since published coordinates are often much less sure than the cell."], "notes_on_the_results": {"notes": ["Relaxed AgTe: space group Pnma, 32 atoms in the primitive cell, 26.83 Å³ per atom, 7.29 g/cm³", "Neighbours: Ag1 has 4 Te (1 at 2.82, 1 at 2.92 and 2 at 2.96 Å) and 4 Ag (2 at 2.90 and 2 at 3.56 Å). Ag2 has 5 Te (3 at 2.81 to 2.95 and 2 at 3.31 to 3.57 Å) and 2 Ag at 2.88 Å [3 more Te at 3.94 Å]. Ag3 has 4 Te at 2.80 to 3.11 Å and 4 Ag (3 at 2.88 to 2.97 and 1 at 3.56 Å). Te1 has 2 Ag at 2.81 and 3.57 Å and 2 Te at 2.87 Å. Te2 has 7 Ag (6 at 2.81 to 2.95 and 1 at 3.31 Å). Te3 has 4 Ag at 2.80 to 3.11 Å and 1 Te at 2.87 Å.", "Formation energy: −0.070 eV per atom, from fcc Ag (space group Fm-3m) and trigonal Te (space group P3_121).", "Magnetism: no moments survive from a start with parallel spins.", "Band gap (r²SCAN): 0.55 eV, direct, at Γ. Spin–orbit coupling, which is left out, may narrow or close this gap. In our tests on 257 tellurides, pooled over methods from PBE and r²SCAN to hybrids and G₀W₀, it took 0.2 eV off the gap in the median, and up to 0.6."]}, "run_times": {"this_calculation": ["The learned potential PET-MAD, first guess at the structure, which DFT may not use (32 atoms): 17 s on 4 vCPUs (Intel Xeon).", "VASP, r²SCAN single point, 3 runs (32 atoms): from 16 min (30 k-points) to 25 min (48 k-points) on 16 vCPUs (AMD EPYC), summing to 57 min.", "The learned potential PET-OMat, finite-difference Hessian to precondition DFT's relaxation (32 atoms): 10 s on 4 vCPUs (Intel Xeon).", "VASP, r²SCAN relaxation (32 atoms, 12 k-points, 7 steps): 40 min on 16 vCPUs (Intel Xeon).", "VASP, r²SCAN single point with band energies (32 atoms, 30 k-points, bands at 62 k-points): 58 min on 16 vCPUs (AMD EPYC).", "Together these used 41 vCPU-hours."]}}